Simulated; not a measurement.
{"title": "B in place of Ga, by its depth in GaN(11-20)", "sort": "surface segregation", "process": "epitaxy on GaN from the vapour, or its doping, pretreatment or contamination", "equation": "B (deep) + Ga (shallow) → B (shallow) + Ga (deep)", "surface": "GaN(11-20): the unreconstructed a-plane. It is clean.", "series": [{"series": "surface segregation, as the dopant changes (its sublattice: cation sites; crystal: GaN; face: (11-20); cover: none)", "what_changes": "the dopant", "here": "B"}, {"series": "surface segregation, as the face changes (dopant: B; its sublattice: cation sites; crystal: GaN; cover: none)", "what_changes": "the face", "here": "(11-20)"}, {"series": "surface segregation, as the crystal changes (dopant: B; its sublattice: cation sites; face: (11-20); cover: none)", "what_changes": "the crystal", "here": "GaN"}], "method": {"slab": "The slab has 8 atomic layers, and was built at the bulk's r²SCAN+rVV10 lattice constants. Its lowest layer is held, as is the underside's ending of H. The top's reconstruction and cover were chosen, and weren't tested against others. The dopant was relaxed from the lattice's sites. No other form, such as an interstitial, was searched for. For this record DFT relaxed all but the 32 held atoms of the slab's 144 (Ga₆₃BN₆₄H₁₆), in a periodic cell of 11.01 by 10.35 Å at 90° (1.14 nm²) that is 25 Å high.", "dft": "Plane-wave PAW DFT in our DFT code, with a cutoff of 510 eV (around which the plane waves fade out), a 2×2 mesh of k-points shifted from Γ by 0.5 and 0.5 of a step, Gaussian smearing of 0.02 eV and a dipole correction. Structures were converged on r²SCAN+rVV10's own forces, to 0.03 eV/Å unless a doubt says otherwise, by our optimiser, in which a learned potential only chooses the next point. Each energy is then a single point with a search for lower electronic states, magnetic ones included. The values in HSE06-D3(BJ), rev-vdW-DF2, RPBE and ωB97M-V are such single points on r²SCAN+rVV10's structures, and not those methods' own minima or saddles. RPBE has no dispersion term, so can put a state that dispersion binds, as it does a large adsorbed molecule, far too high.", "search": "Each slab was relaxed by DFT from the built lattice, with no search for rebuilt forms, so a lower form may exist."}, "known_errors": ["This sort of step missed our check against measurements. Against 6 measured segregation enthalpies on Si(001) and Ge(001), r²SCAN+rVV10 was off by 0.29 eV on average (53% of their mean size), and too low in 4. On the same structures the error was 0.30 eV (53%) in HSE06-D3(BJ), 0.26 eV (47%) in rev-vdW-DF2, 0.28 eV (51%) in RPBE. Of 9 differences over 0.3 eV between those cases, r²SCAN+rVV10 had the right sign in 8, and was off by 0.39 eV (72%) on average. The references are all one laboratory's, from growth that may not have reached equilibrium, and no compound was checked.", "On our structures, mostly of non-metals, VASP's single points repeated 133 of r²SCAN+rVV10's barriers to 0.008 eV on average (1% of their mean size), and 159 reaction energies to 0.012 eV (1%). A finer k-mesh moved such values by under 0.01 eV on average (under 1%), and by 0.17 eV at most.", "Segregation energies can depend more on the k-mesh than that average, where the dopant gives a carrier. A dopant can also give its carrier to the surface's own states, and its energy then needn't have levelled off by the deep reference's layer.", "Energies are electronic ones, extrapolated to no smearing, with no zero-point, thermal or entropy terms and no spin–orbit coupling. They hold for this slab and coverage, and the slab's size wasn't varied for this case."], "values": [{"quantity": "segregation energy to the top atomic layer", "definition": "The neutral slab's energy with the B atom there, less that with it in the fifth atomic layer, so it's negative where the shallower site is favoured. There is one B atom to 114 Å² of the face, so neither state is the dilute bulk's.", "eV": {"r²SCAN+rVV10": -2.12, "HSE06-D3(BJ)": -2.23, "rev-vdW-DF2": -1.86, "RPBE": -1.84, "ωB97M-V": -2.19}, "agreement": "The slab's 4 methods with dispersion agree on the sign, and span 0.37 eV, or 17% of r²SCAN+rVV10's value. RPBE, without dispersion, has the same sign as r²SCAN+rVV10."}, {"quantity": "segregation energy to the second atomic layer", "definition": "As for the value before, at this site.", "eV": {"r²SCAN+rVV10": -0.37, "HSE06-D3(BJ)": -0.41, "rev-vdW-DF2": -0.36, "RPBE": -0.36, "ωB97M-V": -0.37}, "agreement": "The slab's 4 methods with dispersion agree on the sign, and span 0.05 eV, or 14% of r²SCAN+rVV10's value. RPBE, without dispersion, has the same sign as r²SCAN+rVV10."}, {"quantity": "segregation energy to the third atomic layer", "definition": "As for the value before, at this site.", "eV": {"r²SCAN+rVV10": 0.01, "HSE06-D3(BJ)": -0.01, "rev-vdW-DF2": 0.0, "RPBE": -0.01, "ωB97M-V": 0.01}, "agreement": "The slab's 4 methods with dispersion lie on both sides of zero, and span 0.02 eV."}, {"quantity": "segregation energy to the fourth atomic layer", "definition": "As for the value before, at this site.", "eV": {"r²SCAN+rVV10": -0.09, "HSE06-D3(BJ)": -0.1, "rev-vdW-DF2": -0.08, "RPBE": -0.07, "ωB97M-V": -0.09}, "agreement": "The slab's 4 methods with dispersion agree on the sign, and span 0.02 eV. RPBE, without dispersion, has the same sign as r²SCAN+rVV10."}], "states": {"about": "All of these are r²SCAN+rVV10's, unless a key names another method. An atom's number is its place in the cell, and a bonded neighbour is any atom within about 1.3 times the sum of the covalent radii, which at a saddle can be a mere contact. A slab's gap and edges are those of the whole thin slab at its k-points, surface states and underside included, so they aren't the material's own. Those points omit Γ, so they can overstate even the slab's gap, and serve only to compare states. The dipole is the whole cell's, and is positive where its positive end is on top.", "each": [{"state": "B in the top atomic layer", "formula": "Ga₆₃BN₆₄H₁₆", "forms_relaxed_by_dft": 1, "bonded_neighbours_Å": {"B10": "N12 1.45, N7 1.47, N24 1.55"}, "bader_charges_e": {"B10": 2.26}, "gap_eV": {"r²SCAN+rVV10": 2.96, "HSE06-D3(BJ)": 3.83}, "band_edges_from_the_vacuum_eV": {"r²SCAN+rVV10": {"highest_filled": -6.09, "lowest_empty": -3.13}, "HSE06-D3(BJ)": {"highest_filled": -6.53, "lowest_empty": -2.7}}, "dipole_e_Å": 0.03, "positions_Å": "N7 4.93 4.64 18.16; B10 6.19 5.32 17.85; N12 6.35 6.73 18.12; N24 7.22 4.63 16.93"}, {"state": "B in the second atomic layer", "formula": "Ga₆₃BN₆₄H₁₆", "forms_relaxed_by_dft": 1, "bonded_neighbours_Å": {"B22": "N4 1.56, N20 1.64, N24 1.69, N36 1.69"}, "bader_charges_e": {"B22": 2.22}, "gap_eV": {"r²SCAN+rVV10": 3.01, "HSE06-D3(BJ)": 3.87}, "band_edges_from_the_vacuum_eV": {"r²SCAN+rVV10": {"highest_filled": -6.09, "lowest_empty": -3.09}, "HSE06-D3(BJ)": {"highest_filled": -6.52, "lowest_empty": -2.65}}, "dipole_e_Å": 0.07, "positions_Å": "N4 6.58 2.04 18.00; N20 8.88 2.04 16.76; B22 7.33 2.58 16.76; N24 7.33 4.27 16.77; N36 6.54 2.05 15.36"}, {"state": "B in the third atomic layer", "formula": "Ga₆₃BN₆₄H₁₆", "forms_relaxed_by_dft": 1, "bonded_neighbours_Å": {"B42": "N56 1.64, N39 1.66, N24 1.67, N44 1.67"}, "bader_charges_e": {"B42": 2.19}, "gap_eV": {"r²SCAN+rVV10": 3.03, "HSE06-D3(BJ)": 3.88}, "band_edges_from_the_vacuum_eV": {"r²SCAN+rVV10": {"highest_filled": -6.22, "lowest_empty": -3.18}, "HSE06-D3(BJ)": {"highest_filled": -6.63, "lowest_empty": -2.76}}, "dipole_e_Å": 0.02, "positions_Å": "N24 7.23 4.63 16.51; N39 4.85 4.65 15.20; B42 6.42 5.20 15.16; N44 6.43 6.87 15.19; N56 7.21 4.65 13.83"}, {"state": "B in the fourth atomic layer", "formula": "Ga₆₃BN₆₄H₁₆", "forms_relaxed_by_dft": 1, "bonded_neighbours_Å": {"B54": "N36 1.64, N68 1.65, N52 1.66, N56 1.68"}, "bader_charges_e": {"B54": 2.2}, "gap_eV": {"r²SCAN+rVV10": 3.05, "HSE06-D3(BJ)": 3.89}, "band_edges_from_the_vacuum_eV": {"r²SCAN+rVV10": {"highest_filled": -6.18, "lowest_empty": -3.13}, "HSE06-D3(BJ)": {"highest_filled": -6.59, "lowest_empty": -2.7}}, "dipole_e_Å": 0.03, "positions_Å": "N36 6.56 2.06 14.95; N52 8.90 2.06 13.60; B54 7.33 2.60 13.61; N56 7.33 4.28 13.60; N68 6.55 2.06 12.25"}, {"state": "B in the fifth atomic layer", "formula": "Ga₆₃BN₆₄H₁₆", "forms_relaxed_by_dft": 1, "bonded_neighbours_Å": {"B74": "N56 1.66, N71 1.66, N88 1.66, N76 1.67"}, "bader_charges_e": {"B74": 2.2}, "gap_eV": {"r²SCAN+rVV10": 3.04, "HSE06-D3(BJ)": 3.89}, "band_edges_from_the_vacuum_eV": {"r²SCAN+rVV10": {"highest_filled": -6.2, "lowest_empty": -3.16}, "HSE06-D3(BJ)": {"highest_filled": -6.62, "lowest_empty": -2.73}}, "dipole_e_Å": 0.03, "positions_Å": "N56 7.21 4.64 13.36; N71 4.86 4.65 12.02; B74 6.42 5.20 12.01; N76 6.43 6.87 12.02; N88 7.21 4.65 10.65"}]}, "run_times": ["r²SCAN+rVV10 relaxation in our DFT code, with the learned potential PET-MAD choosing the steps, 5 runs (144 atoms): 101 to 205 s each on 16 vCPUs (AMD EPYC).", "r²SCAN+rVV10 single point in our DFT code, with a search for lower electronic states, 5 runs (144 atoms): 164 to 660 s each on 16 vCPUs (AMD EPYC, Intel Xeon).", "rev-vdW-DF2 single point in our DFT code, with a search for lower electronic states, 5 runs (144 atoms): 118 to 778 s each on 16 vCPUs (Intel Xeon).", "RPBE single point in our DFT code, with a search for lower electronic states, 5 runs (144 atoms): 122 to 209 s each on 16 vCPUs (AMD EPYC, AMD EPYC 9755, Intel Xeon).", "HSE06-D3(BJ) single point in our DFT code, with a search for lower electronic states, 5 runs (144 atoms): 985 to 2,543 s each on 16 vCPUs (AMD EPYC, Intel Xeon).", "ωB97M-V single point in our DFT code, with a search for lower electronic states, 5 runs (144 atoms): 2,876 to 5,400 s each on 16 vCPUs (AMD EPYC, Intel Xeon)."]}